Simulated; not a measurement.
{"formula": "CaAlF5", "space_group": "C2/c", "property": "core-level shift in X-ray photoemission", "of": {"line": "Ca 2p", "reference": "calcium, in space group 225"}, "method": {"name": "r²SCAN without spin–orbit coupling, with a core electron taken out of one atom in a supercell of 56 atoms, and the valence electrons relaxed (ΔSCF). Our own script subtracts the reference crystal's result", "program": "VASP 6.6.1, with our DFT code and pydefect 0.10.1 for a charged supercell's images", "known_error": "Our only tests on halides were five lines of Cl, Br and I, whose shifts lay from 0.3 eV below rough measured ones to 1.7 above them, and in oxides with a gap most shifts were about 1 eV too high."}, "notes": ["The hole leaves the supercell charged. The screening part includes a correction of +1.17 eV for its periodic images, with the electrons' permittivity of 2.0 that our DFT code gives in r²SCAN.", "Counted from the valence band's top, as the known error's measurements of such crystals are too, a shift tells as much of that top as of the atom's charge. Counted from the Fermi level, as most spectra are, the line would lie higher by up to that top's real distance from the conduction band. The top is r²SCAN's, whose error differs between kinds of state, so a small shift between two crystals with unlike tops may be the functional's.", "A positive shift is a higher binding energy than the reference's. The initial-state part is from the level's depth in the ground state, and the screening part is positive where the hole is screened less well than in the reference. Satellites, vibrations and surfaces are left out.", "The level's depth is from the crystal's own cell, and the screening part from two runs of the supercell with the same settings, with the hole and without. There the hole's atom is a species of its own, and the others may have softer PAW files.", "The reference was calculated at its measured structure.", "The remaining notes are on the crystal's structure and ground state.", "The gap of a halide in r²SCAN is typically 25 to 35% too narrow, by our tests."], "values": {"binding_energy_from_the_valence_band_top_eV": 343.83, "binding_energy_shift_eV": -2.37, "initial_state_part_eV": -6.57, "screening_part_eV": 4.2, "counted_from": "the valence band's top", "reference_counted_from": "the Fermi level"}, "structure": {"cell": {"a": 8.722, "b": 6.311, "c": 7.324, "beta": 114.95}, "sites": [["Ca", "4e", 0, 0.4553, 0.25], ["Al", "4a", 0, 0, 0], ["F", "4e", 0, 0.0598, 0.25], ["F", "8f", 0.0123, 0.2836, 0.9725], ["F", "8f", 0.2219, 0.0188, 0.6139]], "relaxed_in": "r²SCAN", "starting_structure": "a measured one from the Crystallography Open Database"}, "ground_state": {"method": "r²SCAN", "program": "our DFT code", "energy_above_hull_meV_per_atom": 5, "magnetic_order": "none"}, "run_times": {"this_property": ["Our DFT code, r²SCAN DFPT permittivity and Born charges with their ground state (14 atoms, 60 k-points, further k-points of its own for the field's response): 8 s on 16 vCPUs (AMD EPYC).", "pydefect, image-charge correction: 2 s on 4 vCPUs (AMD EPYC).", "Its runs, timed or not, include those on its reference."]}}